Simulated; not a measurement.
{"material": "amorphous Hf₉₀Si₁₀ oxide", "family": "amorphous high-κ oxides", "design": {"base": "Hf", "second": "Si", "second_percent": 10, "third": null, "third_percent": 0, "fourth": null, "fourth_percent": 0, "nitrogen": 0}, "nominal_atomic_percent": {"Hf": 30.0, "O": 66.67, "Si": 3.33}, "method": "One cell of this glass, which learned potentials quenched from the melt and DFT then relaxed. One cell's values scatter about the glass's. Springs kept the hot anions from pairing. So fast a quench leaves more disorder than a real glass has, and the composition may really crystallise or unmix. VASP then calculated the cells in r²SCAN+rVV10 at one k-point, without spin. A cell counts as relaxed if no force is over 0.15 eV/Å. A learned potential proposes how the ions follow a strain or a field, and directions in which it slides are pinned. That can leave one cell's modulus a fifth too high. The moduli are Voigt's averages, an upper bound. Neighbours are counted within 1.32 times the cation's usual distance to its three nearest anions, and their means are over the cations. The mean bond length averages each kind of bond's median. The formation energy is from the elements' crystals and molecules, whose runs had their own cutoff and k-meshes, with no correction. The electrons' responses are plain r²SCAN's. The spectrum is of independent electrons on a finer mesh, with the empty bands raised by HSE06's shift. Tauc's line is fitted where α is 30,000 to 200,000 per cm, and no gap is given where it ends well below the cells' lowest transitions. The index is at 633 nm, from ε∞ in a finite field, with that spectrum's dispersion.", "check_against_measurements": {"summary": "Against measurements on dense films and bulk glasses of oxides and oxynitrides, this method's mean error, and its root-mean-square error in a change, were: density 1% low and 5% (45 cases); Young's modulus 18% low and 21% (29 cases); index 1% high and 3% (34 cases); dielectric constant κ 3% low and 37% (76 cases); Tauc gap 13% low and 23% (31 cases, and 1 with no value). Over amorphous materials of all sorts, they were 1% high and 2% for 50 bond lengths, and 1% high and 13% for 53 coordination numbers. No formation energy or thermal conductivity was compared.", "properties": {"density": {"bar": "met", "least_change_taken_as_resolved": "12%"}, "Young's modulus": {"bar": "missed, with an error in a change of 21% (23% among films), against a bar of 11% and 64% for predicting no change", "least_change_taken_as_resolved": "26%"}, "refractive index": {"bar": "missed, with an error in a change of 4.1% among films, against a bar of 3.5% and 19% for predicting no change", "least_change_taken_as_resolved": "7%"}, "dielectric constant κ": {"bar": "missed, with an error in a change of 37% (45% among films), against a bar of 15% and 90% for predicting no change", "least_change_taken_as_resolved": "57%"}, "Tauc gap": {"bar": "missed, with an error in a change of 23%, against a bar of 9% and 39% for predicting no change", "least_change_taken_as_resolved": "26%"}, "mean bond length": {"bar": "missed, with an error in a change of 2.7% among films, against a bar of 2% and 22% for predicting no change", "least_change_taken_as_resolved": "4%"}, "mean coordination number": {"bar": "missed, with an error in a change of 13% (15% among films), against a bar of 10% and 69% for predicting no change", "least_change_taken_as_resolved": "17%"}}}, "atoms_in_the_cell": {"Hf": 30, "O": 66, "Si": 3}, "density_g_per_cm3": 8.637, "youngs_modulus_gpa": 154.701, "mean_coordination": 6.152, "mean_bond_length_angstrom": 2.078, "formation_energy_ev_per_atom": -3.667, "bulk_modulus_gpa": 131.828, "shear_modulus_gpa": 59.299, "failures": [], "structure_from_the_learned_potential": {"cubic_cell_side_angstrom": 10.787, "positions_angstrom": {"Hf": [[7.935, 10.646, 10.42], [0.724, 2.951, 8.204], [9.336, 5.303, 8.56], [8.133, 8.405, 2.82], [6.204, 5.517, 8.287], [2.556, 9.422, 5.188], [4.94, 8.395, 3.059], [2.635, 0.395, 2.061], [7.472, 3.129, 10.672], [0.022, 3.105, 1.91], [3.998, 5.913, 5.147], [5.16, 3.234, 2.698], [2.572, 8.486, 10.493], [5.94, 0.032, 5.372], [10.066, 8.241, 10.294], [0.923, 0.438, 10.144], [1.175, 5.31, 10.373], [2.706, 6.018, 2.315], [5.774, 8.019, 10.577], [7.937, 1.438, 2.424], [7.999, 8.379, 7.763], [4.858, 1.03, 10.411], [1.157, 7.156, 7.385], [0.303, 1.202, 4.761], [0.596, 8.632, 2.623], [1.188, 4.222, 5.321], [4.698, 8.407, 7.313], [6.488, 3.12, 5.619], [8.866, 1.343, 7.586], [3.38, 1.422, 7.087]], "O": [[5.943, 10.012, 10.43], [0.589, 8.599, 5.784], [6.264, 7.642, 8.588], [4.166, 10.261, 6.286], [2.655, 8.448, 7.058], [7.37, 1.294, 6.161], [0.554, 5.111, 8.021], [9.289, 3.367, 8.032], [5.109, 4.207, 4.506], [8.701, 8.374, 5.928], [2.572, 4.904, 3.948], [4.735, 1.017, 8.508], [6.516, 7.891, 1.723], [4.095, 1.77, 1.778], [9.766, 8.021, 1.558], [4.278, 8.023, 5.105], [9.994, 7.59, 8.224], [3.828, 10.078, 3.434], [1.382, 4.621, 1.526], [1.475, 9.633, 1.197], [4.146, 4.633, 1.453], [5.184, 5.873, 10.134], [2.146, 1.589, 8.862], [7.925, 6.162, 7.448], [7.65, 4.862, 9.708], [1.014, 9.31, 9.461], [2.084, 7.685, 3.521], [2.173, 5.95, 6.112], [9.701, 1.567, 3.315], [6.859, 3.554, 1.846], [0.296, 3.517, 10.162], [8.444, 10.25, 8.357], [4.817, 1.796, 5.705], [5.301, 3.216, 10.317], [7.96, 4.207, 4.862], [9.833, 0.016, 5.952], [9.063, 2.409, 0.922], [2.968, 4.45, 9.867], [9.908, 10.339, 10.718], [4.067, 8.076, 1.135], [1.53, 7.086, 0.938], [9.798, 9.248, 3.829], [4.521, 6.451, 3.238], [10.068, 6.138, 10.308], [2.35, 3.218, 6.775], [6.38, 1.717, 3.721], [7.724, 1.637, 9.287], [10.347, 5.37, 5.144], [1.3, 10.423, 3.615], [1.924, 6.947, 9.244], [1.151, 2.776, 3.761], [1.143, 1.469, 1.187], [8.065, 8.437, 10.127], [6.673, 1.308, 0.676], [1.93, 0.475, 5.924], [8.408, 6.622, 3.681], [3.178, 10.737, 0.07], [8.062, 10.335, 1.828], [10.55, 1.161, 8.655], [4.149, 8.54, 9.297], [6.058, 3.813, 7.37], [9.665, 4.425, 2.826], [6.423, 9.38, 6.753], [4.845, 6.326, 6.958], [10.754, 2.581, 6.178], [6.541, 9.386, 3.934]], "Si": [[4.363, 4.527, 10.613], [9.048, 5.184, 4.13], [9.919, 9.247, 5.467]]}}, "structure_relaxed_by_dft": {"cubic_cell_side_angstrom": 10.769, "positions_angstrom": {"Hf": [[7.918, 10.622, 10.407], [0.726, 2.945, 8.197], [9.304, 5.303, 8.526], [8.12, 8.394, 2.809], [6.179, 5.511, 8.271], [2.547, 9.398, 5.184], [4.931, 8.385, 3.056], [2.636, 0.392, 2.058], [7.472, 3.126, 10.628], [0.031, 3.1, 1.881], [3.999, 5.902, 5.136], [5.158, 3.234, 2.699], [2.568, 8.476, 10.475], [5.91, 0.031, 5.353], [10.047, 8.228, 10.264], [0.91, 0.44, 10.14], [1.163, 5.314, 10.363], [2.72, 6.009, 2.309], [5.766, 8.003, 10.561], [7.916, 1.454, 2.412], [7.968, 8.368, 7.738], [4.855, 1.026, 10.401], [1.147, 7.137, 7.367], [0.305, 1.203, 4.741], [0.598, 8.618, 2.616], [1.189, 4.214, 5.309], [4.683, 8.393, 7.303], [6.473, 3.105, 5.618], [8.858, 1.328, 7.564], [3.368, 1.407, 7.08]], "O": [[5.921, 9.995, 10.428], [0.585, 8.567, 5.76], [6.247, 7.628, 8.576], [4.149, 10.242, 6.298], [2.642, 8.427, 7.049], [7.348, 1.281, 6.146], [0.55, 5.093, 8.013], [9.269, 3.356, 8.04], [5.107, 4.2, 4.509], [8.677, 8.344, 5.904], [2.578, 4.897, 3.938], [4.738, 1.019, 8.498], [6.504, 7.876, 1.717], [4.095, 1.769, 1.769], [9.751, 8.022, 1.543], [4.276, 8.014, 5.1], [9.968, 7.574, 8.203], [3.837, 10.082, 3.449], [1.379, 4.627, 1.532], [1.463, 9.624, 1.188], [4.149, 4.626, 1.452], [5.168, 5.873, 10.123], [2.143, 1.57, 8.846], [7.888, 6.154, 7.412], [7.635, 4.878, 9.686], [1.017, 9.303, 9.44], [2.107, 7.684, 3.515], [2.171, 5.931, 6.1], [9.681, 1.561, 3.307], [6.863, 3.522, 1.841], [0.305, 3.495, 10.176], [8.443, 10.225, 8.339], [4.797, 1.796, 5.696], [5.303, 3.219, 10.293], [7.953, 4.187, 4.86], [9.819, 0.012, 5.94], [9.055, 2.409, 0.91], [2.952, 4.447, 9.85], [9.891, 10.316, 10.695], [4.051, 8.066, 1.145], [1.526, 7.077, 0.938], [9.781, 9.237, 3.811], [4.534, 6.433, 3.232], [10.042, 6.126, 10.28], [2.341, 3.208, 6.764], [6.352, 1.714, 3.716], [7.714, 1.622, 9.265], [10.326, 5.368, 5.153], [1.297, 10.398, 3.604], [1.903, 6.94, 9.228], [1.167, 2.767, 3.754], [1.143, 1.462, 1.203], [8.041, 8.424, 10.107], [6.672, 1.312, 0.666], [1.921, 0.471, 5.905], [8.389, 6.605, 3.667], [3.178, 10.711, 0.078], [8.047, 10.322, 1.814], [10.534, 1.156, 8.638], [4.137, 8.528, 9.278], [6.057, 3.793, 7.377], [9.662, 4.412, 2.831], [6.408, 9.365, 6.735], [4.828, 6.318, 6.947], [10.732, 2.58, 6.172], [6.541, 9.371, 3.926]], "Si": [[4.352, 4.519, 10.593], [9.031, 5.175, 4.127], [9.895, 9.224, 5.449]]}}, "run_times": ["melt and quench on the learned potential PET-MAD-S 1.6 (with VASP's single points, to correct its pressure), 6 runs (99 to 102 atoms): 4,457 to 9,176 s each on 4 vCPUs (AMD EPYC, Intel Xeon).", "r²SCAN+rVV10 relaxation in VASP, 6 runs (99 to 102 atoms): 257 to 559 s each on 16 vCPUs (AMD EPYC, Intel Xeon).", "r²SCAN response to a field in VASP, 4 runs (99 to 102 atoms): 782 to 2,155 s each on 16 vCPUs (AMD EPYC, Intel Xeon).", "r²SCAN+rVV10 force constants in VASP, 4 runs (99 to 102 atoms): 500 to 1,377 s each on 16 vCPUs (AMD EPYC, Intel Xeon).", "r²SCAN+rVV10 elastic constants in VASP, 5 runs (99 to 102 atoms): 797 to 1,768 s each on 16 vCPUs (AMD EPYC, Intel Xeon).", "HSE06 levels in VASP, 4 runs (99 to 102 atoms): 162 to 209 s each on 16 vCPUs (AMD EPYC, Intel Xeon).", "r²SCAN optical spectrum in VASP, 4 runs (99 to 102 atoms): 736 to 993 s each on 16 vCPUs (AMD EPYC).", "r²SCAN+rVV10 elastic constants in VASP, with no result: 864 s on 16 vCPUs (AMD EPYC)."]}